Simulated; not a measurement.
{"formula": "Rb3La2ScTe6", "space_group": "C2/m", "property": "orbital make-up of the electronic states", "method": {"name": "r²SCAN+rVV10, with Löwdin's projections of the states", "program": "our DFT code", "known_error": "In our tests on 61 crystals, our DFT code and VASP agreed within 0.05 eV on a centre and 1 point on a share nine times in ten, but another choice of orbitals often changes a share by 10 to 60% of itself, and typically moves a centre by 0.1 eV, or by 0.3 for an early metal's d and 0.7 for a metal's p."}, "notes": ["Our DFT code projects the states on free atoms' orbitals, made orthogonal by Löwdin's method, and our own script averages over energy, so counts and shares are approximate.", "A shell's centre is the mean energy of the middle 80% of its filled states, over all its element's atoms, and its marks are the means around their 10% and 90% points. Its count includes its share of the bonds, so a formally empty shell has one too.", "Energies are from the valence-band top, and states are counted down to −12 eV, or −17 for Rb 4p, La 5d, Sc 3d, Te 5s and Te 5p. A shell may have gaps between its marks, so its centre is a mean and needn't be a level. Weight in a distant band can pull a mark far out, and the centre too.", "The shares of the highest filled and the lowest empty state are means over any states that are degenerate with them. Those within 0.3 eV can differ, since a flatter band nearby can outweigh that state.", "The rest of the states lies in shells that aren't named, such as most elements' outer s, or in no orbital, as between the atoms. Most metals' empty p shells aren't projected on, so their neighbours' counts and shares take in part of that weight.", "The d shells of La and Sc are wide enough to take in part of the neighbours' states, so their weight in the filled states can be too high.", "The f shell of La is empty in the free atom, so its count is mixed in from other states, and its weight in the filled states depends much on the projection.", "These states are calculated without spin–orbit coupling, which would split Rb 4p and Te 5p.", "The remaining notes are on the crystal's structure and ground state.", "The gap in r²SCAN+rVV10 is typically 20 to 30% too narrow, by our tests.", "With spin–orbit coupling a gap in r²SCAN+rVV10 is usually too narrow, so it needn't be nearer the real one than the gap without."], "values": {"filled_shells": {"Rb 4p": {"electrons_per_atom": 6.0, "centre_eV": -11.0, "lower_mark_eV": -11.2, "upper_mark_eV": -10.6}, "La 5d": {"electrons_per_atom": 1.8, "centre_eV": null, "lower_mark_eV": null, "upper_mark_eV": -0.9}, "La 4f": {"electrons_per_atom": 0.2, "centre_eV": -0.82, "lower_mark_eV": -3.1, "upper_mark_eV": -0.3}, "Sc 3d": {"electrons_per_atom": 1.6, "centre_eV": -1.57, "lower_mark_eV": null, "upper_mark_eV": -1.0}, "Te 5s": {"electrons_per_atom": 1.8, "centre_eV": -9.78, "lower_mark_eV": -10.6, "upper_mark_eV": -9.6}, "Te 5p": {"electrons_per_atom": 4.8, "centre_eV": -1.42, "lower_mark_eV": -2.5, "upper_mark_eV": -0.5}}, "shares_within_0.3_eV_of_the_valence_band_top_percent": {"Te 5p": 89, "La 4f": 5, "La 5d": 3, "Sc 3d": 1, "the rest": 2}, "shares_within_0.3_eV_of_the_conduction_band_bottom_percent": {"Sc 3d": 41, "La 5d": 38, "Te 5p": 6, "La 4f": 2, "the rest": 12}, "shares_of_the_highest_filled_state_percent": {"Te 5p": 91, "La 4f": 7, "the rest": 1}, "shares_of_the_lowest_empty_state_percent": {"La 5d": 43, "Sc 3d": 36, "Te 5p": 5, "the rest": 16}}, "structure": {"cell": {"a": 7.935, "b": 13.746, "c": 8.82, "beta": 107.53}, "sites": [["Rb", "2a", 0, 0, 0], ["Rb", "4g", 0, 0.3268, 0], ["La", "4h", 0, 0.1658, 0.5], ["Sc", "2d", 0, 0.5, 0.5], ["Te", "4i", 0.2575, 0, 0.7051], ["Te", "8j", 0.2231, 0.3441, 0.7023]], "relaxed_in": "r²SCAN+rVV10", "starting_structure": "a calculated one from the Alexandria database"}, "ground_state": {"method": "r²SCAN+rVV10", "program": "our DFT code", "energy_above_hull_meV_per_atom": 19, "magnetic_order": "none"}, "notes_on_the_results": {"notes": ["Part of La 5d lies far down, among the s bands, which pull its lower mark down to −8.6 eV, and can pull its centre too, which comes out at −2.23 eV, so neither is given as a value.", "Part of Sc 3d lies far down, among the s bands, which pull its lower mark down to −5.4 eV, so that isn't given as a value.", "The highest energy at which Rb 4p holds most of the states is −10.84 eV, and the next band begins 0.35 eV above that."]}, "run_times": {"this_property": ["Our DFT code, r²SCAN+rVV10 single point with density of states (12 atoms, 48 k-points, 567-point k-mesh for the density of states): 71 s on 16 vCPUs (Intel Xeon)."]}}